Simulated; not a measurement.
{"series": "CH3NC(CH3)NCH*, on the clean faces of conductors", "what_changes": "the face", "about": "These values are gathered from the members' own records, and the series may have further members that aren't given here. A pair of members is compared in the methods that have both. The methods disagree on it if two put it in opposite orders, each by more than any stated margin, and it's otherwise too close to tell if one is within that margin. Signs are counted likewise. A percentage is null where the mean size is within the margin. Agreement between methods doesn't show that they're right.", "quantities": [{"quantity": "the energy of 4 CH4(g) + 2 NH3(g) → CH3NC(CH3)NCH* + 7.5 H2(g), in eV", "methods_and_checks": ["Plane-wave PAW DFT. rev-vdW-DF2 made the structures and vibrations, from starts that learned potentials proposed, and r²SCAN+rVV10, optB88-vdW and RPBE are single points on those structures. optB88-vdW is close kin to rev-vdW-DF2, so their agreement shows little, and RPBE has no dispersion, so it binds large fragments too weakly. A star marks what is adsorbed. Each fragment is alone in its cell on a clean face, where a film that grows is crowded and rough. Energies are electronic, with no zero-point energy unless they say so. Against 9 binding energies of H, O and small molecules on Ru, Rh and Ir, derived from measurements, the mean absolute error was 0.33 eV (29% of the mean size) in rev-vdW-DF2, 0.49 (43%) in r²SCAN+rVV10, 0.33 (29%) in optB88-vdW and 0.29 (25%) in RPBE. In rev-vdW-DF2, all of them were too strong. RPBE's error is mostly that of NH₃ and two alkanes, which it binds too weakly or not at all. In rev-vdW-DF2, 7 differences between them of over 0.2 eV (0.61 on average) were 25% off, and 100% had the right sign. So rev-vdW-DF2 missed our pass mark (0.2 eV and 25%, with differences under 50% off and 85% right in sign). Trends between faces are barely tested. No measured case had a halogen, a precursor or a large ligand, or was on Mo or a compound."], "members": [{"member": "Co(0001)", "rev-vdW-DF2": 3.93, "r²SCAN+rVV10": 4.67, "optB88-vdW": 3.88, "RPBE": 6.17}, {"member": "CoAl(110)", "rev-vdW-DF2": 3.47, "r²SCAN+rVV10": 3.96, "optB88-vdW": 3.41, "RPBE": 5.49}, {"member": "CoSi(100)", "rev-vdW-DF2": 3.73, "r²SCAN+rVV10": 4.24, "optB88-vdW": 3.62, "RPBE": 5.6}, {"member": "CoSi₂(110)", "rev-vdW-DF2": 3.54, "r²SCAN+rVV10": 4.05, "optB88-vdW": 3.37, "RPBE": 5.57}, {"member": "CsCl-type RuSi(110)", "rev-vdW-DF2": 4.43, "r²SCAN+rVV10": 5.12, "optB88-vdW": 4.4, "RPBE": 6.59}, {"member": "Cu(111)", "rev-vdW-DF2": 5.35, "r²SCAN+rVV10": 5.68, "optB88-vdW": 5.24, "RPBE": 7.36}, {"member": "Ir(111)", "rev-vdW-DF2": 3.44, "r²SCAN+rVV10": 3.81, "optB88-vdW": 3.46, "RPBE": 5.7}, {"member": "Ni(111)", "rev-vdW-DF2": 3.99, "r²SCAN+rVV10": 4.48, "optB88-vdW": 3.93, "RPBE": 6.19}, {"member": "NiAl(100)", "rev-vdW-DF2": 2.89, "r²SCAN+rVV10": 3.48, "optB88-vdW": 2.66, "RPBE": 4.72}, {"member": "NiAl(110)", "rev-vdW-DF2": 4.31, "r²SCAN+rVV10": 4.78, "optB88-vdW": 4.21, "RPBE": 6.34}, {"member": "Rh(111)", "note": "In DFT 1 of its 5 starts didn't stay whole, and the lowest of those became CH3NC(CH3)NC* + H*, so this minimum may be a high and short-lived one, whose energy is no guide to how strongly the face binds it.", "rev-vdW-DF2": 3.59, "r²SCAN+rVV10": 4.0, "optB88-vdW": 3.56, "RPBE": 5.82}, {"member": "RhAl(110)", "rev-vdW-DF2": 4.16, "r²SCAN+rVV10": 4.73, "optB88-vdW": 4.09, "RPBE": 6.16}, {"member": "Ru(0001)", "rev-vdW-DF2": 3.18, "r²SCAN+rVV10": 3.67, "optB88-vdW": 3.18, "RPBE": 5.4}, {"member": "Ru(10-11)", "rev-vdW-DF2": 2.45, "r²SCAN+rVV10": 2.93, "optB88-vdW": 2.44, "RPBE": 4.68}, {"member": "Ru(10-15)", "rev-vdW-DF2": 2.98, "r²SCAN+rVV10": 3.45, "optB88-vdW": 2.96, "RPBE": 5.4}], "agreement": {"margin": 0.05, "all methods but RPBE": {"on_each_member's_sign": {"agree": 15, "disagree": 0}, "on_each_pair's_order": {"agree": 97, "disagree": 2, "too_close_to_tell": 6}}, "all methods": {"on_each_member's_sign": {"agree": 15, "disagree": 0}, "on_each_pair's_order": {"agree": 90, "disagree": 5, "too_close_to_tell": 10}}, "r²SCAN+rVV10 against rev-vdW-DF2": {"on_each_member's_sign": {"agree": 15, "disagree": 0}, "on_each_pair's_order": {"agree": 99, "disagree": 1, "too_close_to_tell": 5}, "mean_difference": 0.507, "mean_absolute_difference_as_percent_of_the_mean_size": 13.7, "mean_absolute_difference_in_changes_between_members_as_percent_of_their_mean_size": 14.6}, "optB88-vdW against rev-vdW-DF2": {"on_each_member's_sign": {"agree": 15, "disagree": 0}, "on_each_pair's_order": {"agree": 100, "disagree": 1, "too_close_to_tell": 4}, "mean_difference": -0.0687, "mean_absolute_difference_as_percent_of_the_mean_size": 1.9, "mean_absolute_difference_in_changes_between_members_as_percent_of_their_mean_size": 9.2}, "RPBE against rev-vdW-DF2": {"on_each_member's_sign": {"agree": 15, "disagree": 0}, "on_each_pair's_order": {"agree": 94, "disagree": 3, "too_close_to_tell": 8}, "mean_difference": 2.12, "mean_absolute_difference_as_percent_of_the_mean_size": 57.3, "mean_absolute_difference_in_changes_between_members_as_percent_of_their_mean_size": 22.7}}}]}